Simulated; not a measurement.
{"formula": "MgWO4", "space_group": "P2/c", "property": "the elastic constants, and the bulk, shear and Young's moduli", "method": {"name": "small strains, starting from the crystal as relaxed in optB86b-vdW", "program": "VASP 6.6.1", "run_in": "optB86b-vdW", "as_run": ["VASP strained the relaxed crystal, in optB86b-vdW."], "in_general": "The cell is strained slightly along each independent direction, its atoms are relaxed, and the elastic constants are read from the stresses, in the ground state's own method and magnetic order. The moduli are Hill's means for a dense polycrystal at 0 K. They say how a perfect crystal gives at first, and nothing of when it yields or breaks. Our DFT code, VASP or ABINIT gives the forces and stresses, and our own scripts fit the constants to them. Outside our DFT code they also relax the atoms, and they correct VASP's stress for its cutoff."}, "notes": ["VASP strained the relaxed crystal, in optB86b-vdW."], "values": {"bulk_modulus_in_GPa": 142, "shear_modulus_in_GPa": 66, "Young's_modulus_in_GPa": 171}, "structure": {"cell": {"a": 4.7, "b": 5.707, "c": 4.945, "beta": 90.52}, "sites": [["Mg", "2e", 0, 0.1713, 0.25], ["W", "2f", 0.5, 0.6815, 0.25], ["O", "4g", 0.2425, 0.1224, 0.5995], ["O", "4g", 0.2833, 0.393, 0.0642]], "relaxed_in": "optB86b-vdW", "starting_structure": "a measured one from the Crystallography Open Database"}, "notes_on_the_results": {"notes": ["Elastic constants in GPa (atoms relaxed under strains of about 1%, x along a and y in the plane of a and b): C₁₁ = 217, C₁₂ = 99.0, C₁₃ = 98.7, C₂₂ = 220, C₂₃ = 89.9, C₃₃ = 280, C₄₄ = 75.6, C₅₅ = 87.8, C₆₆ = 45.4, C₁₅ = 10.7, C₂₅ = −5.2, C₃₅ = 24.4, C₄₆ = −21.1.", "A polycrystal, by Hill's mean: bulk modulus 142 GPa, shear modulus 65.8 GPa, Young's modulus 171 GPa, Poisson's ratio 0.30."]}, "run_times": {"this_calculation": ["The learned potential PET-OMat, finite-difference Hessian to precondition DFT's relaxation, 9 runs (12 atoms): 8 to 11 s each on 4 vCPUs, summing to 87 s.", "VASP, optB86b-vdW relaxation in a fixed cell for the elastic constants, 9 runs (12 atoms, 150 k-points): from 2.2 min (2 steps) to 9.7 min (5 steps) on 16 vCPUs, summing to 53 min.", "Together these used 14 vCPU-hours."]}}